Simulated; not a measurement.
{"formula": "La10Ga3Ge3", "space_group": "P-62m", "property": "plasma frequency and Fermi velocity", "method": {"name": "r²SCAN", "program": "The DFT code and BoltzTraP2 26.3.1", "known_error": "In our tests on 28 metals, its plasma frequencies missed the measured ones by 13% in the median and were mostly too high, most of all in the magnets Fe and FeSn, at 1.7 and 2.6 times the measured."}, "notes": ["BoltzTraP2 interpolated the bands from 112 irreducible k-points. The sums over the Fermi surface are at 300 K, without spin–orbit coupling. The plasma frequency is Drude's, unscreened. All electrons are taken to have one mean free path λ, which isn't calculated. Correlations that make electrons heavier are left out.", "These are the figures of the magnetic order that is given, and can change much with that order."], "caution": "The crystal's structure or ground state is in some doubt; see the notes after the results.", "values": {"plasma_frequency_eV": 1.5, "rms_fermi_velocity_1e5_m_per_s": 2.27, "resistivity_times_mean_free_path_1e-16_ohm_m2": 55.8, "lowest_plasma_frequency_eV": 1.47, "highest_plasma_frequency_eV": 1.58, "resistivity_times_mean_free_path_along_best_axis_1e-16_ohm_m2": 50.4, "resistivity_times_mean_free_path_along_worst_axis_1e-16_ohm_m2": 59.0, "spin_polarisation_of_current_percent": -46}, "structure": {"cell": {"a": 8.966, "c": 7.18}, "sites": [["La", "3f", 0.2416, 0, 0], ["La", "3g", 0.7501, 0, 0.5], ["La", "4h", "1/3", "2/3", 0.2493], ["Ga", "3f", 0.5958, 0, 0], ["Ge", "3g", 0.3936, 0, 0.5]], "relaxed_in": "r²SCAN", "starting_structure": "a calculated one from the Alexandria database"}, "ground_state": {"method": "r²SCAN", "program": "dft", "energy_above_hull_meV_per_atom": 56, "magnetic_order": "ferromagnetic", "kind_of_order_is_decided_in_this_method": false}, "notes_on_the_results": {"notes": ["The plasma frequency is 1.47 eV in the ab plane and 1.58 along c, with a root mean square of 1.50.", "The resistivity times λ is 59.0 × 10⁻¹⁶ Ω m² in the ab plane and 50.4 along c, with a harmonic mean of 55.8.", "The mean plasma frequency is 0.78 eV for the majority spin and 1.28 eV for the minority spin, which add in squares. In these sums the two spins have 0.28 and 0.24 states per eV and atom, with root-mean-square velocities of 1.61 and 2.85 × 10⁵ m/s. With one relaxation time, the current's spin polarisation is 46%, in favour of the minority spin.", "The remaining notes are on the crystal's structure and ground state.", "The magnetic order is undecided, since a rougher run with opposed spins, which are slight within the atomic spheres, ended near or below parallel spins and wasn't followed up. DFT often gives a metal weak moments that the real one lacks, so this one's may not be real."]}, "run_times": {"this_property": ["r²SCAN single point with band energies, 5 runs (16 atoms, 252 k-points, spin-polarised): from 55 s (bands at 24 k-points) to 4.0 min (bands at 320 k-points) on 16 vCPUs, summing to 12 min.", "BoltzTraP2, band interpolation and Boltzmann transport, 3 runs (16 atoms): from 3 s (25 bands, 24 irreducible k-points) to 4 s (25 bands, 112 irreducible k-points) on 4 vCPUs (Intel Xeon), summing to 10 s.", "Together these used 3.1 vCPU-hours."]}}